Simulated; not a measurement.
{"formula": "As2TeSeI2", "space_group": "Pm", "property": "refractive index and optical absorption", "method": {"name": "r²SCAN+rVV10 by independent particles, moved to HSE06's gap, without excitons, local fields, phonons or spin–orbit coupling", "program": "dft", "known_error": "In our tests on 54 crystals with direct gaps over 1.2 eV, it missed the refractive index measured below the gap by 3% on average, while Abbe numbers were about a quarter too high, and absorption near the edge was often only half the measured."}, "notes": ["Local fields would lower the index and the absorption most for light polarised perpendicular to its layers. In our tests on four layered semiconductors, that index less the one within the layers was 0.2 to 0.6 too high, so a large birefringence may be half the real one, and a small one many times too small or of the wrong sign. If p, d or f levels of Te and I form a band edge, spin–orbit coupling mixes them, which can shrink the spread between polarisations.", "The onsets share the error of HSE06's gap. In our tests on 150 semiconductors to which it gave 1 to 4 eV, HSE06 missed the measured gap by 0.3 eV on average, and was up to about 1 eV too narrow in ionic ones.", "Coordinates of k are in the reciprocal axes of the conventional cell.", "The remaining notes are on the crystal's structure and ground state.", "The gap in r²SCAN+rVV10 is typically 20 to 30% too narrow, by our tests.", "With spin–orbit coupling a gap in r²SCAN+rVV10 is usually too narrow, so it needn't be nearer the real one than the gap without."], "caution": "Some of these results are doubtful; see the notes after them.", "structure": {"cell": {"a": 6.989, "b": 3.975, "c": 6.822, "beta": 91.26}, "sites": [["As", "1a", 0, 0, 0], ["As", "1b", 0.441, 0.5, 1.0039], ["Te", "1a", 0.3048, 0, 0.25], ["Se", "1b", 0.1421, 0.5, 0.7942], ["I", "1a", 0.6221, 0, 0.7273], ["I", "1b", 0.8211, 0.5, 0.2696]], "relaxed_in": "r²SCAN+rVV10", "starting_structure": "a calculated one from the Open Quantum Materials Database"}, "values": {"refractive_index_at_long_wavelengths": 3.61, "electronic_permittivity": 13.1, "refractive_index_at_589_nm": 5.15, "refractive_index_at_589_nm_by_polarisation": {"at 19° from c": 3.95, "at 18° from a": 4.83, "along b": 6.41}, "birefringence_at_long_wavelengths": 0.623, "birefringence_at_589_nm": 2.463, "abbe_number": null, "onset_of_direct_absorption_at_1_per_μm_eV": 1.6, "onset_above_band_gap_eV": 0.08, "onset_of_direct_absorption_at_10_per_μm_eV": 1.91, "direct_absorption_at_589_nm_per_μm": 24, "efficiency_of_an_ideal_solar_cell_0.5_μm_thick_by_direct_absorption_percent": 28.6}, "ground_state": {"method": "r²SCAN+rVV10", "program": "dft", "energy_above_hull_meV_per_atom": 10, "magnetic_order": "none"}, "notes_on_the_results": {"notes": ["Every transition is moved up by 0.34 eV, which makes the least direct gap 1.55 eV, as in HSE06. The band gap in HSE06 is 1.51 eV, and without phonons nothing is absorbed between the two.", "The transition across r²SCAN+rVV10's least direct gap, at a point near k = (0.36, 0, −0.1), is allowed: its Kane energy 2|p|²/m is 1.29 eV, as a mean over polarisations.", "Some polarisation reaches 1 per μm at 1.56 eV, and at 1.79 eV all of them do, a spread of 0.23 eV. The first polarisation lies at 10° from a and the last along b, 90° apart.", "Up to 9 eV, the mean ε₂, smoothed by 0.1 eV, has a peak of 23 at 3.5 eV.", "Light of 589 nm lies above the direct gap, so the index there is the real part of a complex one, which we haven't tested and which can change fast with the wavelength. The mean index doesn't rise from 656 nm to 486, where it is 4.79 and 4.28, so it has no Abbe number.", "Sunlight (AM1.5G) offers 28.6 mA/cm² above the band gap of 1.51 eV, of which a film 500 nm thick on a mirror, with no reflection at its front, absorbs 25.6. With only the radiative loss of a perfect absorber with that gap, a film's efficiency would be 28.6%.", "Spin–orbit coupling, which is left out, narrows the least direct gap by 0.14 eV, and may move the onsets by as much."]}, "run_times": {"this_property": ["HSE06 single point with band energies (6 atoms, 105 k-points, bands at 9 k-points): 23 s on 16 vCPUs (AMD EPYC).", "r²SCAN+rVV10 single point with independent-particle optics (6 atoms, 80 k-points, 20-point k-mesh for the optics, 82 bands, k·p interpolation between the k-points): 39 s on 4 vCPUs (Intel Xeon).", "r²SCAN+rVV10 single point with independent-particle optics (6 atoms, 80 k-points, 1 k-point for the optics, 11 empty bands): 33 s on 4 vCPUs (Intel Xeon).", "Together these used 11 vCPU-minutes."]}}